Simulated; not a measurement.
{"formula": "Rb3NaAg2Bi2", "space_group": "Pm", "property": "refractive index and optical absorption", "method": {"name": "r²SCAN+rVV10 by independent particles, moved to HSE06's gap, without excitons, local fields, phonons or spin–orbit coupling", "program": "dft", "known_error": "In our tests on 54 crystals with direct gaps over 1.2 eV, it missed the refractive index measured below the gap by 3% on average, while Abbe numbers were about a quarter too high, and absorption near the edge was often only half the measured."}, "notes": ["If p, d or f levels of Bi form a band edge, spin–orbit coupling mixes them, which can brighten a weak or forbidden transition, though not one that parity forbids, and can shrink the spread between polarisations.", "The onsets share the error of HSE06's gap. In our tests on 56 compounds of Tl, Pb or Bi, HSE06 without spin–orbit coupling missed the measured gap by 0.5 eV on average, and was usually too wide.", "The remaining notes are on the crystal's structure and ground state.", "With spin–orbit coupling a gap in r²SCAN+rVV10 is usually too narrow, so it needn't be nearer the real one than the gap without."], "caution": "Some of these results are doubtful; see the notes after them.", "structure": {"cell": {"a": 6.498, "b": 6.245, "c": 7.255, "beta": 103.53}, "sites": [["Rb", "1a", 0, 0, 0], ["Rb", "1a", 0.3789, 0, 0.6765], ["Rb", "1b", 0.107, 0.5, 0.348], ["Na", "1b", 0.7419, 0.5, 0.6647], ["Ag", "2c", 0.5533, 0.2423, 0.1892], ["Bi", "1a", 0.8226, 0, 0.4648], ["Bi", "1b", 0.3271, 0.5, 0.9016]], "relaxed_in": "r²SCAN+rVV10", "starting_structure": "a calculated one from the Open Quantum Materials Database"}, "values": {"refractive_index_at_long_wavelengths": 2.93, "electronic_permittivity": 8.59, "refractive_index_at_589_nm": 4.23, "refractive_index_at_589_nm_by_polarisation": {"at 33° from a": 3.41, "along b": 4.32, "at 46° from c": 4.85}, "birefringence_at_long_wavelengths": 0.56, "birefringence_at_589_nm": 1.44, "abbe_number": null, "onset_of_direct_absorption_at_1_per_μm_eV": 1.57, "onset_above_band_gap_eV": 0.44, "onset_of_direct_absorption_at_10_per_μm_eV": 1.9, "direct_absorption_at_589_nm_per_μm": 27, "efficiency_of_an_ideal_solar_cell_0.5_μm_thick_by_direct_absorption_percent": 21.6}, "ground_state": {"method": "r²SCAN+rVV10", "program": "dft", "energy_above_hull_meV_per_atom": 31, "magnetic_order": "none"}, "notes_on_the_results": {"notes": ["Every transition is moved up by 0.15 eV, which makes the least direct gap 1.32 eV, as in HSE06. The band gap in HSE06 is 1.13 eV, and without phonons nothing is absorbed between the two.", "The transition across r²SCAN+rVV10's least direct gap, at Γ, is weak: its Kane energy 2|p|²/m is 0.53 eV, as a mean over polarisations. The first transition at that point whose mean Kane energy is 1 eV or more lies 0.23 eV higher.", "Some polarisation reaches 1 per μm at 1.53 eV, and at 1.71 eV all of them do, a spread of 0.18 eV. The first polarisation lies at 24° from a and the last at 18° from c, 83° apart.", "Up to 8 eV, the mean ε₂, smoothed by 0.1 eV, has a peak of 16 at 2.7 eV.", "Light of 589 nm lies above the direct gap, so the index there is the real part of a complex one, which we haven't tested and which can change fast with the wavelength. The mean index doesn't rise from 656 nm to 486, where it is 4.13 and 3.57, so it has no Abbe number.", "Sunlight (AM1.5G) offers 43.2 mA/cm² above the band gap of 1.13 eV, of which a film 500 nm thick on a mirror, with no reflection at its front, absorbs 28.2 by direct transitions. With only the radiative loss of a perfect absorber with that gap, a film's efficiency would be 21.6%.", "Spin–orbit coupling, which is left out, narrows the least direct gap by 0.34 eV, and may move the onsets by as much. A solar cell's efficiency could be far from this one.", "The remaining notes are on the crystal's structure and ground state.", "At its size, the gap in r²SCAN+rVV10 is typically 20 to 40% too narrow, by our tests, and can be under half the real one."]}, "run_times": {"this_property": ["HSE06 single point with band energies (8 atoms, 64 k-points, bands at 1 k-point): 27 s on 16 vCPUs (Intel Xeon).", "r²SCAN+rVV10 single point with independent-particle optics (8 atoms, 60 k-points, 30-point k-mesh for the optics, 101 bands, k·p interpolation between the k-points): 90 s on 4 vCPUs (Intel Xeon).", "r²SCAN+rVV10 single point with independent-particle optics (8 atoms, 60 k-points, 1 k-point for the optics, 15 empty bands): 70 s on 4 vCPUs (Intel Xeon).", "Together these used 18 vCPU-minutes."]}}